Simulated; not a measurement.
{"formula": "ScRuRhIn", "space_group": "Pmmm", "property": "Bader charges", "method": {"name": "r²SCAN, with Bader's analysis of the density", "program": "our DFT code", "known_error": "In our tests on over 100 crystals, our DFT code's and VASP's mean charges of an element differed by 0.01 e in the median, and by about 0.3 e at most, in perchlorates, where our DFT code's match a calculation with all the electrons."}, "notes": ["A Bader charge is not an oxidation state: in a salt it's usually smaller, and in an alloy it also counts how the atoms share the space.", "Our own script averages the atoms' charges, and gives any maximum of the density on a bond between two like atoms of a non-metal or metalloid to those atoms.", "Electrons between the atoms, as in an electride, count as an atom's unless the density has a maximum there."], "structure": {"cell": {"a": 3.282, "b": 4.444, "c": 4.467}, "sites": [["Sc", "1a", 0, 0, 0], ["Ru", "1f", 0.5, 0.5, 0], ["Rh", "1d", 0.5, 0, 0.5], ["In", "1g", 0, 0.5, 0.5]], "relaxed_in": "r²SCAN", "starting_structure": "a calculated one from the Alexandria database"}, "values": {"mean_charges_e": {"Sc": 1.57, "Ru": -0.95, "Rh": -1.02, "In": 0.39}, "mean_basin_volumes_Å3": {"Sc": 9.8, "Ru": 19.9, "Rh": 19.7, "In": 15.8}}, "ground_state": {"method": "r²SCAN", "program": "our DFT code", "energy_above_hull_meV_per_atom": 1, "magnetic_order": "none"}, "run_times": {"this_property": ["Our DFT code, r²SCAN single point with Bader charges (4 atoms, 3,146 k-points): 35 s on 4 vCPUs (AMD EPYC)."]}}